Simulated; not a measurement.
{"formula": "Cs3As2Cl9", "space_group": "P-3m1", "property": "infrared spectrum", "method": {"name": "r²SCAN+rVV10, from the harmonic vibrations at Γ and the Born charges, with the response to a field in r²SCAN", "program": "dft", "known_error": "In our tests of r²SCAN on 200 measured infrared and Raman lines of 41 crystals, half of the frequencies were within 1.6% and nine in ten within 7%, soft ones worst, but no intensity was compared with a measurement."}, "notes": ["By symmetry, the optical modes are 4A1g + 5Eg, seen in Raman spectra alone; 6A2u + 8Eu, seen in infrared spectra alone; and 2A1u + A2g, seen in neither.", "Only a few kinds of bond are examined in naming a mode's motion, so it may also stretch others.", "The lines are at their harmonic, transverse frequencies. Stability away from Γ wasn't calculated. Intensities are areas, averaged over directions and for a mole of the formula as it's written. A relative one has the largest as 100, and is null where symmetry forbids the line. Brackets give the direction of the field that is absorbed. Only the main shares of the kinetic energy are given.", "The remaining notes are on the crystal's structure and ground state.", "The gap of a halide in r²SCAN+rVV10 is typically 25 to 35% too narrow, by our tests."], "caution": "Some of these results are doubtful; see the notes after them.", "values": {"infrared_active_lines": 14, "strongest_line_cm-1": 182, "its_intensity_km_per_mol": 841, "total_intensity_km_per_mol": 4110, "highest_polar_longitudinal_frequency_cm-1": 311, "lines": [{"frequency_cm-1": 47, "symmetry": "Eg", "relative_intensity": null, "raman_active": true, "kinetic_energy": "Cs 82%"}, {"frequency_cm-1": 48, "symmetry": "A2u (∥ c)", "relative_intensity": 2, "raman_active": false, "kinetic_energy": "Cs 95%"}, {"frequency_cm-1": 50, "symmetry": "Eu (⊥ c)", "relative_intensity": 3, "raman_active": false, "kinetic_energy": "Cs 89%"}, {"frequency_cm-1": 55, "symmetry": "A1g", "relative_intensity": null, "raman_active": true, "kinetic_energy": "Cs 91%"}, {"frequency_cm-1": 65, "symmetry": "A1u", "relative_intensity": null, "raman_active": false, "kinetic_energy": "Cl 100%"}, {"frequency_cm-1": 68, "symmetry": "Eu (⊥ c)", "relative_intensity": 21, "raman_active": false, "kinetic_energy": "Cs 52%, Cl 29%, As 19%"}, {"frequency_cm-1": 71, "symmetry": "A2u (∥ c)", "relative_intensity": 9, "raman_active": false, "kinetic_energy": "Cs 55%, Cl 28%, As 17%"}, {"frequency_cm-1": 73, "symmetry": "Eu (⊥ c)", "relative_intensity": 0, "raman_active": false, "kinetic_energy": "Cl 91%"}, {"frequency_cm-1": 76, "symmetry": "Eg", "relative_intensity": null, "raman_active": true, "kinetic_energy": "Cl 73%, Cs 15%"}, {"frequency_cm-1": 88, "symmetry": "A2g", "relative_intensity": null, "raman_active": false, "kinetic_energy": "Cl 100%"}, {"frequency_cm-1": 106, "symmetry": "A1g", "relative_intensity": null, "raman_active": true, "kinetic_energy": "Cl 56%, As 36%"}, {"frequency_cm-1": 106, "symmetry": "A1u", "relative_intensity": null, "raman_active": false, "kinetic_energy": "Cl 100%"}, {"frequency_cm-1": 108, "symmetry": "Eu (⊥ c)", "relative_intensity": 35, "raman_active": false, "kinetic_energy": "Cl 97%"}, {"frequency_cm-1": 125, "symmetry": "Eg", "relative_intensity": null, "raman_active": true, "kinetic_energy": "Cl 70%, As 28%"}, {"frequency_cm-1": 126, "symmetry": "Eu (⊥ c)", "relative_intensity": 29, "raman_active": false, "kinetic_energy": "Cl 98%"}, {"frequency_cm-1": 139, "symmetry": "Eu (⊥ c)", "relative_intensity": 96, "raman_active": false, "kinetic_energy": "Cl 82%, As 18%", "motion": "stretches As–Cl"}, {"frequency_cm-1": 141, "symmetry": "A2u (∥ c)", "relative_intensity": 3, "raman_active": false, "kinetic_energy": "Cl 93%"}, {"frequency_cm-1": 156, "symmetry": "Eg", "relative_intensity": null, "raman_active": true, "kinetic_energy": "Cl 84%, As 16%"}, {"frequency_cm-1": 159, "symmetry": "Eu (⊥ c)", "relative_intensity": 64, "raman_active": false, "kinetic_energy": "Cl 75%, As 24%"}, {"frequency_cm-1": 160, "symmetry": "A2u (∥ c)", "relative_intensity": 19, "raman_active": false, "kinetic_energy": "Cl 100%"}, {"frequency_cm-1": 180, "symmetry": "A1g", "relative_intensity": null, "raman_active": true, "kinetic_energy": "Cl 71%, As 29%"}, {"frequency_cm-1": 182, "symmetry": "A2u (∥ c)", "relative_intensity": 100, "raman_active": false, "kinetic_energy": "Cl 50%, As 48%", "motion": "stretches As–Cl"}, {"frequency_cm-1": 259, "symmetry": "Eg", "relative_intensity": null, "raman_active": true, "kinetic_energy": "Cl 60%, As 40%", "motion": "stretches As–Cl"}, {"frequency_cm-1": 260, "symmetry": "Eu (⊥ c)", "relative_intensity": 84, "raman_active": false, "kinetic_energy": "Cl 80%, As 20%", "motion": "stretches As–Cl"}, {"frequency_cm-1": 287, "symmetry": "A2u (∥ c)", "relative_intensity": 22, "raman_active": false, "kinetic_energy": "Cl 92%", "motion": "stretches As–Cl"}, {"frequency_cm-1": 319, "symmetry": "A1g", "relative_intensity": null, "raman_active": true, "kinetic_energy": "Cl 69%, As 31%", "motion": "stretches As–Cl"}]}, "structure": {"cell": {"a": 7.311, "c": 8.918}, "sites": [["Cs", "1a", 0, 0, 0], ["Cs", "2d", "1/3", "2/3", 0.3239], ["As", "2d", "1/3", "2/3", 0.8124], ["Cl", "3e", 0.5, 0, 0], ["Cl", "6i", 0.1782, 0.8218, 0.6697]], "relaxed_in": "r²SCAN+rVV10", "starting_structure": "a calculated one from the Materials Project"}, "ground_state": {"method": "r²SCAN+rVV10", "program": "dft", "energy_above_hull_meV_per_atom": 0, "magnetic_order": "none"}, "notes_on_the_results": {"notes": ["The second strongest line, at 139 cm⁻¹, is 96% as strong as the strongest, so a small error could make them change places.", "The Born charges, as means over directions and each element's atoms, are 1.31 for Cs, 4.39 for As and −1.41 for Cl. A line's dipole needn't follow from the mean Born charges, since their principal values run from 0.83 to 1.55 for Cs and from −3.57 to −0.57 for Cl.", "The remaining notes are on the crystal's structure and ground state.", "The crystal's relaxation began in space group P321 with 14 atoms in the primitive cell, and ended within 0.03 Å of the higher symmetry of space group P-3m1."]}, "run_times": {"this_property": ["r²SCAN+rVV10 finite-difference Γ-point phonons with their ground state (14 atoms, 36 k-points): 49 s on 16 vCPUs (AMD EPYC).", "r²SCAN DFPT permittivity and Born charges with their ground state (14 atoms, 36 k-points, further k-points of its own for the field's response): 20 s on 16 vCPUs (AMD EPYC).", "Together these used 18 vCPU-minutes."]}}